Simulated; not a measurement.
{"formula": "InSb2Se", "space_group": "P2_1/m", "property": "orbital make-up of the electronic states", "method": {"name": "r²SCAN+rVV10, with Löwdin's projections of the states", "program": "our DFT code", "known_error": "In our tests on 61 crystals, our DFT code and VASP agreed within 0.05 eV on a centre and 1 point on a share nine times in ten, but another choice of orbitals often changes a share by 10 to 60% of itself, and typically moves a centre by 0.1 eV, or by 0.3 for an early metal's d and 0.7 for a metal's p."}, "notes": ["Our DFT code projects the states on free atoms' orbitals, made orthogonal by Löwdin's method, and our own script averages over energy, so counts and shares are approximate.", "A shell's centre is the mean energy of the middle 80% of its filled states, over all its element's atoms, and its marks are the means around their 10% and 90% points. Its count includes its share of the bonds, so a formally empty shell has one too.", "Energies are from the Fermi level, and states are counted down to −17 eV. A shell may have gaps between its marks, so its centre is a mean and needn't be a level. Weight in a distant band can pull a mark far out, and the centre too.", "Densities of states are of both spins, and are converged to about 5%, except beside narrow peaks and in dips. Those at the Fermi level are averaged over about 0.1 eV, so beside a steep edge they take in its tail.", "The rest of the states lies in shells that aren't named, such as most elements' outer s, or in no orbital, as between the atoms.", "These states are calculated without spin–orbit coupling, which would split In 5p, Sb 5p and Se 4p."], "structure": {"cell": {"a": 6.293, "b": 4.081, "c": 9.205, "beta": 104.88}, "sites": [["In", "2e", 0.1354, 0.25, 0.3777], ["Sb", "2e", 0.4638, 0.25, 0.8871], ["Sb", "2e", 0.9169, 0.25, 0.8773], ["Se", "2e", 0.7203, 0.25, 0.4277]], "relaxed_in": "r²SCAN+rVV10", "starting_structure": "a calculated one from the Alexandria database"}, "values": {"filled_shells": {"In 5s": {"electrons_per_atom": 1.2, "centre_eV": -5.44, "lower_mark_eV": -10.1, "upper_mark_eV": -1.5}, "In 5p": {"electrons_per_atom": 1.6, "centre_eV": null, "lower_mark_eV": null, "upper_mark_eV": -1.3}, "Sb 5s": {"electrons_per_atom": 1.7, "centre_eV": -9.14, "lower_mark_eV": -11.8, "upper_mark_eV": -3.8}, "Sb 5p": {"electrons_per_atom": 3.2, "centre_eV": -3.11, "lower_mark_eV": null, "upper_mark_eV": -0.9}, "Se 4p": {"electrons_per_atom": 4.5, "centre_eV": -3.04, "lower_mark_eV": -5.8, "upper_mark_eV": -1.3}}, "states_at_the_fermi_level_per_eV_per_atom": 0.22, "mean_states_per_eV_per_atom_in_ranges_from_the_fermi_level": {"−1.5 to 0 eV": 0.39, "−0.3 to 0 eV": 0.21, "0 to 0.3 eV": 0.21, "0 to 1.5 eV": 0.31}, "shares_at_the_fermi_level_percent": {"Sb 5p": 48, "Se 4p": 19, "In 5s": 13, "In 5p": 9, "Sb 5s": 8, "the rest": 3}, "states_at_the_fermi_level_per_eV_per_atom_of_its_element": {"In 5s": 0.11, "In 5p": 0.079, "Sb 5s": 0.033, "Sb 5p": 0.21, "Se 4p": 0.17}}, "ground_state": {"method": "r²SCAN+rVV10", "program": "our DFT code", "energy_above_hull_meV_per_atom": 71, "magnetic_order": "none"}, "notes_on_the_results": {"notes": ["Part of In 5p lies far down, among the s bands, which pull its lower mark down to −13.2 eV, and can pull its centre too, which comes out at −5.22 eV, so neither is given as a value.", "Part of Sb 5p lies far down, among the s bands, which pull its lower mark down to −7.7 eV, so that isn't given as a value.", "Within 1.5 eV of the Fermi level the density of states, per eV and atom and averaged over about 0.1 eV, is highest (0.63) at the lower end of that range. Within 1.5 eV of the Fermi level it is lowest (0.13) at +0.40 eV."]}, "run_times": {"this_property": ["Our DFT code, r²SCAN+rVV10 single point with density of states (8 atoms, 216 k-points, 1,408-point k-mesh for the density of states): 38 s on 16 vCPUs (AMD EPYC)."]}}